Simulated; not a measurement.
{"formula": "KNa2CeCl8", "space_group": "P2/m", "property": "band gap", "method": {"name": "HSE06, without phonons or spin–orbit coupling", "program": "dft", "known_error": "We have no test on such magnets, and in our tests on 44 magnetic insulators of 3d metals HSE06 missed the measured gap by 0.7 eV on average."}, "notes": ["Whether the gap is direct is judged in the zone of the magnetic cell, which is twice as large as the crystal's primitive cell and folds its bands.", "The remaining notes are on the crystal's structure and ground state.", "r²SCAN+rVV10 can choose the wrong magnetic order, or give one to a crystal that really has none."], "values": {"band_gap_eV": 1.82, "gap_type": "direct", "least_direct_gap_eV": 1.82, "sizes_of_the_largest_moments_within_atomic_spheres_μB": {"Cl": 0.34}}, "structure": {"cell": {"a": 5.731, "b": 9.052, "c": 6.596, "beta": 91.07}, "sites": [["K", "1a", 0, 0, 0], ["Na", "2l", 0.5, 0.2636, 0.5], ["Ce", "1b", 0, 0.5, 0], ["Cl", "2m", 0.2339, 0, 0.472], ["Cl", "2n", 0.2498, 0.5, 0.3374], ["Cl", "4o", 0.2496, 0.2846, 0.8504]], "relaxed_in": "r²SCAN+rVV10", "starting_structure": "a calculated one from the Alexandria database"}, "ground_state": {"method": "r²SCAN+rVV10", "program": "dft", "energy_above_hull_meV_per_atom": 80, "band_gap_eV": 0.8, "magnetic_order": "antiferromagnetic"}, "run_times": {"this_property": ["HSE06 single point with band energies (24 atoms, 18 k-points, bands at 9 k-points, spin-polarised): 11 min on 32 vCPUs (Intel Xeon)."]}}